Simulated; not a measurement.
{"formula": "BaFeF4", "space_group": "Cmc2_1", "property": "vacancy", "of": {"defect": "Fe vacancy", "charge": 0}, "method": {"name": "r²SCAN+U (U = 2.5 eV on Fe) supercell, relaxed in a fixed cell", "program": "dft", "known_error": ""}, "notes": ["Only the neutral defect was calculated, though in a crystal with a gap a charged one may cost less.", "The remaining notes are on the crystal's structure and ground state.", "In our tests on five chlorides and bromides, the gap in r²SCAN with a U was up to 1.5 eV too narrow. We have tested no fluoride, whose gap may be several eV too narrow.", "r²SCAN+U can choose the wrong magnetic order, or give one to a crystal that really has none."], "values": {"formation_energy_with_its_atom_put_in_its_element_eV": null, "element_as": null, "change_of_net_moment_muB": null}, "structure": {"cell": {"a": 4.292, "b": 14.912, "c": 5.719}, "sites": [["Ba", "4a", 0, 0.151, 0], ["Fe", "4a", 0, 0.4124, 0.0349], ["F", "4a", 0, 0.0829, 0.5388], ["F", "4a", 0, 0.3021, 0.2385], ["F", "4a", 0, 0.3248, 0.7626], ["F", "4a", 0, 0.4677, 0.3866]], "relaxed_in": "r²SCAN+U (U = 2.5 eV on Fe)", "starting_structure": "a measured one from the Crystallography Open Database"}, "ground_state": {"method": "r²SCAN+U", "program": "dft", "energy_above_hull_meV_per_atom": 0, "magnetic_order": "antiferromagnetic"}, "notes_on_the_results": {"notes": ["Its energy isn't settled. It changes how the orbitals are filled over 5.2 Å away, so the supercell has left the crystal's state. In a supercell of 96 atoms that repeats every 11.4 Å, the calculation gave 2.10 eV for the vacancy, against Fe's fitted energy. The cell's net moment changed by 6.00 μB. A lone vacancy's energy in this crystal may be very different, so nothing here counts as a value. A learned potential (PET-OMat) gave DFT its first guess. Four further starting structures for DFT had a new bond between two of the vacancy's anions, or one anion moved into the empty site. Those gave no clearly lower form."]}, "run_times": {"this_property": ["The learned potential PET-OMat, relaxations of a supercell with a vacancy (95 atoms, 1 defect position): 1.9 min on 16 vCPUs (AMD EPYC).", "r²SCAN+U relaxation in a fixed cell, 21 runs (4 k-points, spin-polarised): from 2.5 min (96 atoms, 6 steps) to 11 min (95 atoms, 29 steps) on 16 vCPUs (AMD EPYC), summing to 2.6 h.", "r²SCAN+U single point (24 atoms, 16 k-points, spin-polarised): 41 s on 4 vCPUs (AMD EPYC).", "r²SCAN+U single point, 3 runs (spin-polarised): from 25 s (24 atoms, 60 k-points) to 2.8 min (95 atoms, 15 k-points) on 16 vCPUs (AMD EPYC), summing to 5.4 min.", "Together these used 44 vCPU-hours.", "Its runs, timed or not, include those on the perfect crystal, but not any shared ones behind its element's energy."]}}